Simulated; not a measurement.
{"formula": "NaI", "space_group": "Fm-3m", "property": "sound speeds, the Debye temperature, and rough estimates of the thermal conductivity", "method": {"name": "Christoffel's equation for sound, starting from the crystal as relaxed in r²SCAN+D4", "program": "dft", "run_in": "r²SCAN+D4", "by_quantity": ["Debye temperature, longitudinal speed of sound, transverse speed of sound: r²SCAN+D4, from the elastic constants"], "in_general": "The elastic constants, from strained cells in the ground state's own method, give the speeds and the Debye temperature. Cahill's model gives the conductivity of a glass, and Slack's formula a rough one for the crystal, with no scattering calculated and the anharmonicity guessed from Poisson's ratio. In our test on 51 measured crystals, with r²SCAN's elastic constants, Slack's was typically off by a factor of 2.6, either way. The ground state's own program gives the stresses. Our own scripts fit the elastic constants to them, and apply the published formulas."}, "values": {"longitudinal_sound_speed_of_a_polycrystal_in_km/s": 2.92, "shear_sound_speed_of_a_polycrystal_in_km/s": 1.68, "Debye_mean_of_the_sound_speeds_in_km/s": 1.85, "highest_sound_speed_in_any_direction_in_km/s": 3.18, "lowest_sound_speed_in_any_direction_in_km/s": 1.49, "acoustic_impedance_of_a_polycrystal_in_MRayl": 10.9, "Debye_temperature_from_the_elastic_constants_in_K": 171, "least_lattice_thermal_conductivity_at_300_K_by_Cahill's_model_in_W/(m_K)": 0.33, "lattice_thermal_conductivity_at_300_K_by_Slack's_formula_in_W/(m_K)": 3.5}, "structure": {"cell": {"a": 6.43}, "sites": [["Na", "4a", 0, 0, 0], ["I", "4b", 0.5, 0.5, 0.5]], "relaxed_in": "r²SCAN+D4", "starting_structure": "a measured one from the Crystallography Open Database"}, "notes_on_the_results": {"notes": ["Sound, from the elastic constants by the DFT code's r²SCAN+D4: in a polycrystal 2.92 km/s lengthwise and 1.68 in shear, from a bulk modulus of 17.9 GPa, a shear modulus of 10.5 GPa and a density of 3.75 g/cm³. Its acoustic impedance is 10.9 MRayl.", "The three waves' speeds in km/s are 3.18, 1.49 and 1.49 along a. Over all directions they range from 1.49 to 3.18.", "Debye temperature: 171 K, from a mean speed of 1.85 km/s, which is over the single crystal's directions and weights the slowest waves most.", "Cahill's model gives 0.33 W/(m K) at 300 K for the conductivity that its lattice would have as a glass, which is roughly the least that it could have.", "Slack's formula gives 3.5 W/(m K) at 300 K, for 2 atoms in the primitive cell and a Grüneisen parameter of 1.52, which is only guessed from Poisson's ratio, 0.25. No scattering of phonons was calculated.", "A scan of these strained cells with the program dftd4 found no sharp step in D4."]}, "run_times": {"this_calculation": ["r²SCAN+D4 relaxation in a fixed cell for the elastic constants, 3 runs (2 atoms, 7×7×7 k-mesh, 1 step): 1 to 4 s each on 4 vCPUs, summing to 9 s.", "dftd4, D4 dispersion coefficients under strain (2 atoms): 1 s on 4 vCPUs (AMD EPYC).", "Together these used 40 vCPU-seconds."]}}